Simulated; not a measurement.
{"material": "amorphous La₅₂Nb₃₄Ga₁₄ oxide", "family": "optical oxide films and glasses", "design": {"base": "La", "second": "Ga", "second_percent": 14, "third": "Nb", "third_percent": 34, "fourth": null, "fourth_percent": 0}, "nominal_atomic_percent": {"Ga": 4.93, "La": 18.31, "Nb": 11.97, "O": 64.79}, "method": "One cell of this glass, which learned potentials quenched from the melt and DFT then relaxed. One cell's values scatter about the glass's. Springs kept the hot anions from pairing. So fast a quench leaves more disorder than a real glass has, and the composition may really crystallise or unmix. VASP then calculated the cells in r²SCAN+rVV10 at one k-point, without spin. A cell counts as relaxed if no force is over 0.15 eV/Å. A learned potential proposes how the ions follow a strain or a field, and directions in which it slides are pinned. That can leave one cell's modulus a fifth too high. The moduli are Voigt's averages, an upper bound. Neighbours are counted within 1.32 times the cation's usual distance to its three nearest anions, and their means are over the cations. The mean bond length averages each kind of bond's median. The formation energy is from the elements' crystals and molecules, whose runs had their own cutoff and k-meshes, with no correction. The electrons' responses are plain r²SCAN's. The spectrum is of independent electrons on a finer mesh, with the empty bands raised by HSE06's shift. Tauc's line is fitted where α is 30,000 to 200,000 per cm, and no gap is given where it ends well below the cells' lowest transitions. The index is at 633 nm, from ε∞ in a finite field, with that spectrum's dispersion.", "check_against_measurements": {"summary": "Against measurements on dense films and bulk glasses of oxides and oxynitrides, this method's mean error, and its root-mean-square error in a change, were: density 1% low and 5% (45 cases); Young's modulus 18% low and 21% (29 cases); index 1% high and 3% (34 cases); dielectric constant κ 3% low and 37% (76 cases); Tauc gap 13% low and 23% (31 cases, and 1 with no value). Over amorphous materials of all sorts, they were 1% high and 2% for 50 bond lengths, and 1% high and 13% for 53 coordination numbers. No formation energy or thermal conductivity was compared.", "properties": {"density": {"bar": "met", "least_change_taken_as_resolved": "12%"}, "Young's modulus": {"bar": "missed, with an error in a change of 21% (23% among films), against a bar of 11% and 64% for predicting no change", "least_change_taken_as_resolved": "26%"}, "refractive index": {"bar": "missed, with an error in a change of 4.1% among films, against a bar of 3.5% and 19% for predicting no change", "least_change_taken_as_resolved": "7%"}, "dielectric constant κ": {"bar": "missed, with an error in a change of 37% (45% among films), against a bar of 15% and 90% for predicting no change", "least_change_taken_as_resolved": "57%"}, "Tauc gap": {"bar": "missed, with an error in a change of 23%, against a bar of 9% and 39% for predicting no change", "least_change_taken_as_resolved": "26%"}, "mean bond length": {"bar": "missed, with an error in a change of 2.7% among films, against a bar of 2% and 22% for predicting no change", "least_change_taken_as_resolved": "4%"}, "mean coordination number": {"bar": "missed, with an error in a change of 13% (15% among films), against a bar of 10% and 69% for predicting no change", "least_change_taken_as_resolved": "17%"}}}, "known_limit": "In the comparison with measurements, five of nine films with much La or Zr had a calculated κ of 1.6 to 1.8 times the measured one, though two of LaLuO₃ had a third too little. So a rise in κ that comes from adding either may not be real.", "atoms_in_the_cell": {"Ga": 5, "La": 17, "Nb": 12, "O": 63}, "density_g_per_cm3": 5.747, "youngs_modulus_gpa": 90.893, "mean_coordination": 6.324, "mean_bond_length_angstrom": 2.263, "formation_energy_ev_per_atom": -3.252, "static_dielectric_constant": 22.573, "refractive_index": 2.094, "tauc_gap_ev": 4.729, "bulk_modulus_gpa": 84.593, "shear_modulus_gpa": 34.405, "electronic_dielectric_constant": 4.231, "hse06_gap_between_levels_at_gamma_ev": 4.728, "failures": [], "structure_from_the_learned_potential": {"cubic_cell_side_angstrom": 11.223, "positions_angstrom": {"Ga": [[0.149, 8.287, 4.425], [7.248, 2.26, 8.205], [1.87, 11.151, 10.763], [8.757, 10.213, 4.629], [1.787, 1.864, 8.518]], "La": [[3.359, 3.043, 2.379], [2.99, 9.195, 6.419], [7.556, 5.82, 3.127], [2.734, 9.318, 1.934], [5.633, 6.382, 7.501], [0.687, 7.915, 9.607], [0.934, 5.526, 6.055], [4.973, 1.181, 10.349], [10.144, 0.874, 7.289], [6.72, 10.194, 7.317], [10.141, 9.231, 1.466], [7.14, 1.831, 2.58], [11.223, 2.165, 0.704], [4.451, 2.762, 6.546], [7.479, 7.705, 10.586], [9.939, 4.365, 9.434], [0.496, 5.793, 1.609]], "Nb": [[2.545, 4.598, 9.17], [9.055, 7.496, 6.811], [6.477, 9.055, 2.411], [4.076, 6.199, 3.97], [8.325, 4.339, 6.158], [3.89, 6.265, 0.344], [10.307, 3.396, 3.713], [6.417, 4.236, 0.009], [1.455, 0.865, 5.271], [4.308, 8.961, 9.671], [8.638, 0.356, 10.626], [4.287, 0.108, 4.285]], "O": [[0.997, 0.407, 9.218], [10.242, 7.061, 5.297], [0.765, 10.673, 6.239], [7.63, 5.324, 10.2], [3.612, 7.175, 2.381], [8.022, 7.961, 1.852], [8.146, 8.832, 5.731], [9.293, 5.623, 7.45], [8.863, 2.939, 7.577], [3.332, 0.715, 6.135], [3.222, 8.032, 0.016], [10.68, 4.325, 0.275], [5.783, 1.279, 7.682], [11.078, 1.629, 4.692], [1.125, 3.319, 9.519], [3.471, 2.541, 8.789], [10.527, 7.27, 0.049], [4.884, 10.502, 2.661], [2.3, 1.435, 0.593], [5.773, 10.173, 9.545], [8.786, 9.684, 10.52], [5.728, 5.878, 0.921], [9.907, 5.16, 3.071], [10.285, 4.054, 5.59], [5.284, 2.739, 0.988], [2.6, 1.427, 3.775], [8.05, 3.613, 4.422], [6.574, 3.908, 7.037], [0.922, 5.606, 8.337], [2.864, 5.008, 1.34], [10.355, 9.736, 3.914], [0.968, 9.755, 0.306], [5.2, 10.234, 5.435], [10.285, 8.351, 7.854], [5.112, 7.184, 9.856], [0.711, 7.994, 2.662], [5.807, 8.864, 0.724], [8.154, 0.482, 8.663], [4.321, 7.008, 5.622], [4.312, 4.709, 10.27], [9.695, 1.952, 10.089], [5.317, 4.884, 3.635], [1.221, 2.183, 6.798], [0.712, 3.477, 2.756], [5.195, 1.798, 4.142], [4.856, 8.625, 7.752], [7.55, 3.968, 1.434], [3.605, 10.53, 10.806], [7.51, 7.737, 8.094], [2.183, 6.024, 10.394], [1.55, 7.703, 5.466], [9.447, 2.245, 2.549], [2.671, 5.024, 4.33], [5.956, 7.687, 3.504], [3.373, 4.918, 7.502], [6.668, 2.879, 9.849], [7.67, 10.479, 3.109], [2.595, 10.244, 4.22], [7.532, 6.017, 5.681], [7.118, 0.737, 0.389], [8.515, 0.284, 5.872], [2.598, 9.058, 8.787], [9.889, 0.244, 0.826]]}}, "structure_relaxed_by_dft": {"cubic_cell_side_angstrom": 11.177, "positions_angstrom": {"Ga": [[0.182, 8.276, 4.398], [7.212, 2.235, 8.168], [1.843, 11.09, 10.671], [8.739, 10.227, 4.596], [1.783, 1.855, 8.464]], "La": [[3.35, 3.047, 2.412], [2.984, 9.147, 6.396], [7.51, 5.808, 3.102], [2.711, 9.3, 1.906], [5.632, 6.328, 7.503], [0.688, 7.876, 9.58], [0.945, 5.477, 6.042], [4.933, 1.176, 10.361], [10.111, 0.856, 7.289], [6.692, 10.148, 7.279], [10.088, 9.194, 1.457], [7.084, 1.838, 2.583], [0.013, 2.148, 0.707], [4.433, 2.749, 6.504], [7.47, 7.662, 10.551], [9.872, 4.359, 9.414], [0.482, 5.768, 1.6]], "Nb": [[2.553, 4.565, 9.157], [9.038, 7.48, 6.771], [6.431, 9.038, 2.401], [4.05, 6.181, 3.975], [8.304, 4.329, 6.132], [3.894, 6.268, 0.387], [10.245, 3.377, 3.69], [6.367, 4.229, 11.174], [1.423, 0.842, 5.23], [4.309, 8.925, 9.639], [8.603, 0.358, 10.594], [4.247, 0.109, 4.263]], "O": [[0.952, 0.393, 9.136], [10.224, 7.043, 5.262], [0.732, 10.597, 6.196], [7.585, 5.301, 10.121], [3.589, 7.153, 2.361], [7.982, 7.949, 1.862], [8.149, 8.832, 5.706], [9.295, 5.599, 7.403], [8.83, 2.931, 7.544], [3.294, 0.698, 6.104], [3.187, 8.003, 0.001], [10.631, 4.294, 0.285], [5.753, 1.265, 7.608], [11.003, 1.617, 4.655], [1.118, 3.293, 9.496], [3.468, 2.519, 8.776], [10.42, 7.218, 0.017], [4.867, 10.51, 2.62], [2.296, 1.412, 0.563], [5.761, 10.141, 9.522], [8.767, 9.646, 10.458], [5.749, 5.9, 0.934], [9.86, 5.155, 3.055], [10.259, 4.022, 5.57], [5.258, 2.723, 1.01], [2.546, 1.374, 3.717], [8.034, 3.586, 4.396], [6.549, 3.913, 7.015], [0.946, 5.573, 8.313], [2.863, 4.989, 1.357], [10.334, 9.724, 3.874], [0.945, 9.696, 0.273], [5.173, 10.185, 5.402], [10.279, 8.33, 7.811], [5.087, 7.128, 9.822], [0.72, 7.976, 2.621], [5.739, 8.815, 0.715], [8.106, 0.475, 8.636], [4.304, 6.953, 5.638], [4.333, 4.663, 10.275], [9.657, 1.947, 10.043], [5.294, 4.873, 3.633], [1.219, 2.194, 6.741], [0.713, 3.465, 2.747], [5.122, 1.827, 4.141], [4.847, 8.588, 7.732], [7.51, 3.963, 1.427], [3.577, 10.473, 10.763], [7.507, 7.712, 8.065], [2.185, 5.987, 10.383], [1.596, 7.634, 5.398], [9.396, 2.222, 2.525], [2.672, 4.955, 4.335], [5.886, 7.691, 3.51], [3.404, 4.881, 7.497], [6.644, 2.845, 9.824], [7.629, 10.472, 3.092], [2.583, 10.167, 4.186], [7.525, 6.011, 5.645], [7.086, 0.708, 0.423], [8.468, 0.324, 5.863], [2.582, 9.047, 8.752], [9.864, 0.236, 0.835]]}}, "run_times": ["melt and quench on the learned potential PET-MAD-S 1.6 (with VASP's single points, to correct its pressure), 6 runs (97 to 102 atoms): 7,860 to 13,293 s each on 4 vCPUs (AMD EPYC).", "r²SCAN+rVV10 relaxation in VASP, 6 runs (97 to 102 atoms): 895 to 3,928 s each on 16 vCPUs (AMD EPYC, Intel Xeon).", "r²SCAN response to a field in VASP, 4 runs (97 to 102 atoms): 4,358 to 6,327 s each on 16 vCPUs (AMD EPYC).", "r²SCAN response to a field in VASP (again, by damped steps, as the Born charges had missed their sum rule) (102 atoms): 2,921 s on 16 vCPUs (Intel Xeon).", "r²SCAN+rVV10 force constants in VASP, 4 runs (97 to 102 atoms): 1,428 to 5,555 s each on 16 vCPUs (AMD EPYC, Intel Xeon).", "r²SCAN+rVV10 elastic constants in VASP, 6 runs (97 to 102 atoms): 3,448 to 7,439 s each on 16 vCPUs (AMD EPYC, Intel Xeon).", "HSE06 levels in VASP, 4 runs (97 to 102 atoms): 501 to 583 s each on 16 vCPUs (AMD EPYC, Intel Xeon).", "r²SCAN optical spectrum in VASP, 4 runs (97 to 102 atoms): 1,119 to 1,586 s each on 16 vCPUs (AMD EPYC, Intel Xeon)."]}